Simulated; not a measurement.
{"formula": "Hf(HPO4)2·H2O", "space_group": "P2_1/c", "property": "relaxed structure and formation energy", "method": {"name": "r²SCAN+rVV10", "program": "dft", "known_error": "On layered crystals in our tests, it missed measured formation enthalpies by 0.08 eV per atom and volumes by 1.9% on average. Its competing phases and elements may have used any of our builds. Put on one zero, their energies agreed within 0.13 meV per atom in nine of ten, but about one magnetic run in fifty ended in another state."}, "notes": ["The values with spin–orbit coupling rest on a further run, with no atom moved. All the others leave it out.", "The hull is built from a list of measured and predicted phases of these elements, in the same method. Most of those were relaxed by a learned potential and then loosely by DFT, which in a few left the potential's cell as it was.", "In our tests the cohesive energies of 22 transition metals missed by 0.4 eV per atom on average, and a compound carries its elements' errors in proportion.", "The formation energy leaves out zero-point energy, which matters with so much hydrogen.", "A label such as H1 counts that element's sites, in the structure's order.", "The formation energy is relative to hcp Hf, H₂ molecules, black P (measured enthalpies usually start from red P or else from white P, which lies higher) and O₂ molecules.", "Our list of phases has no other structure of this formula, so none was compared.", "The gap in r²SCAN+rVV10 is typically 20 to 30% too narrow, by our tests."], "values": {"formation_energy_eV_per_atom": -2.229, "energy_above_hull_meV_per_atom": 0, "cohesive_energy_eV_per_atom": 5.28, "band_gap_eV": 6.34, "gap_is_direct": false, "least_direct_gap_eV": 6.39, "density_g_per_cm3": 3.8, "volume_Å3_per_atom": 10.6, "magnetic_order": "none", "formation_energy_with_spin_orbit_eV_per_atom": -2.228, "band_gap_with_spin_orbit_eV": 6.29, "least_direct_gap_with_spin_orbit_eV": 6.32, "dimensions_of_bonding": 2, "is_polar": false, "nearest_neighbours_Å": {"H–O": 0.97, "P–O": 1.52, "Hf–O": 2.04}, "neighbours": {"Hf": "6 O at 2.04 to 2.08 Å [HfO₆ octahedron, angles 87 to 94°]", "H1": "1 O at 0.99 Å, facing 1 O at 1.90 Å (O–H···O 169°)", "H2": "1 O at 0.97 Å, facing 1 O at 2.08 Å (O–H···O 174°)", "H3": "1 O at 0.97 Å, facing 1 O at 2.32 Å (O–H···O 131°)", "H4": "1 O at 1.00 Å, facing 1 O at 1.69 Å (O–H···O 177°)", "P1 and P2": "4 O at 1.52 to 1.58 Å", "O1, O3, O4, O6, O7 and O8": "1 P at 1.52 to 1.53 Å and 1 Hf at 2.04 to 2.08 Å (P–O–Hf 139 to 149°)", "O2 and O9": "1 H at 0.99 to 1.00 Å and 1 P at 1.56 to 1.58 Å", "O5": "2 H at 0.97 Å (104° apart)"}, "lowest_mixture_of_other_formulas": [{"formula": "Hf(HPO4)2", "space_group": "I4_1cd", "share_of_atoms": 0.812, "formation_energy_eV_per_atom": -2.486, "structure_is_by_analogy": true}, {"formula": "H2O", "space_group": "R-3", "share_of_atoms": 0.188, "formation_energy_eV_per_atom": -1.067, "structure_is_from": "the Materials Project"}], "energy_above_that_mixture_meV_per_atom": -9}, "measured": ["Measured: volume 11.15 Å³/atom (diffraction)."], "structure": {"cell": {"a": 8.872, "b": 5.125, "c": 16.065, "beta": 111.76}, "sites": [["Hf", "4e", 0.2412, 0.2498, 0.4892], ["H", "4e", 0.16, 0.1012, 0.2437], ["H", "4e", 0.2073, 0.6189, 0.2508], ["H", "4e", 0.3251, 0.77, 0.3305], ["H", "4e", 0.4286, 0.7416, 0.7302], ["P", "4e", -0.0057, 0.7502, 0.3845], ["P", "4e", 0.4779, 0.757, 0.6074], ["O", "4e", 0.0476, 0.0296, 0.9112], ["O", "4e", 0.0933, 0.2416, 0.7207], ["O", "4e", 0.1243, 0.1554, 0.5737], ["O", "4e", 0.138, 0.5642, 0.9068], ["O", "4e", 0.2719, 0.722, 0.7658], ["O", "4e", 0.3336, 0.5785, 0.5622], ["O", "4e", 0.3704, 0.1668, 0.908], ["O", "4e", 0.437, 0.0377, 0.5737], ["O", "4e", 0.4769, 0.2459, 0.7893]], "relaxed_in": "r²SCAN+rVV10", "before_relaxation": {"source": "a calculated one from the Materials Project", "space_group": "P2_1/c", "cell": {"a": 9.155, "b": 5.292, "c": 16.692, "beta": 110.2}, "sites": [["Hf", "4e", 0.2405, 0.245, 0.4846], ["H", "4e", 0.1531, 0.0983, 0.2318], ["H", "4e", 0.2056, 0.5918, 0.2402], ["H", "4e", 0.2931, 0.741, 0.3218], ["H", "4e", 0.4157, 0.7494, 0.7239], ["P", "4e", 0.0011, 0.7453, 0.39], ["P", "4e", 0.4654, 0.7494, 0.6021], ["O", "4e", 0.0699, 0.0208, 0.9065], ["O", "4e", 0.1004, 0.2397, 0.7093], ["O", "4e", 0.1056, 0.1946, 0.5593], ["O", "4e", 0.1274, 0.5519, 0.9049], ["O", "4e", 0.2609, 0.747, 0.7597], ["O", "4e", 0.3419, 0.5509, 0.5573], ["O", "4e", 0.3777, 0.1958, 0.9095], ["O", "4e", 0.405, 0.0132, 0.5675], ["O", "4e", 0.4958, 0.2372, 0.7988]]}}, "notes_on_the_results": {"notes": ["DFT reaches this structure both by itself and after a learned potential has taken the relaxation's first steps. No distortion of lower symmetry was looked for, except any that an order of spins or orbitals brings, so the crystal may be unstable against one.", "Through its 6 O, Hf shares corners with 6 P. Through its 4 O, each P shares corners with 3 Hf.", "The strongest bonds, judged by their lengths, form layers and separate H₂O groups, and the shortest contact between those is H–O at 1.69 Å. Between atoms other than H it is O–O at 2.69 Å.", "The relaxed crystal is itself among the listed phases, one from the Materials Project, and the Materials Project or the COD lists a sample in its space group.", "No moments survive from a start with parallel spins.", "The band gap is indirect, from Γ to the zone-boundary point k = (0.5, 0.5, 0). The least direct gap lies at Γ. Here k is in the reciprocal axes of the conventional cell."]}, "run_times": {"relaxation_and_ground_state": ["The learned potential PET-MAD, first guess at the structure, which DFT may not use (64 atoms): 17 s on 4 vCPUs (Intel Xeon).", "r²SCAN+rVV10 single point, 3 runs (64 atoms): from 8 s (8 k-points) to 21 s (18 k-points, spin-polarised) on 16 vCPUs (AMD EPYC), summing to 49 s.", "r²SCAN+rVV10 relaxation, 3 runs (64 atoms): from 24 s (60 k-points, 2 steps) to 38 s (18 k-points, 11 steps) on 16 vCPUs (AMD EPYC), summing to 88 s.", "r²SCAN+rVV10 single point with band energies, 2 runs (64 atoms, 18 k-points): 18 s (bands at 21 k-points) and 29 s (bands at 43 k-points) on 16 vCPUs (AMD EPYC).", "r²SCAN+rVV10+SOC single point with band energies (64 atoms, 8 k-points, bands at 12 k-points): 43 s on 16 vCPUs (AMD EPYC).", "Together these used 62 vCPU-minutes."]}}